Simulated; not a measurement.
{"formula": "La2NiRh2Si3", "space_group": "Amm2", "property": "electric field gradients and quadrupole couplings", "method": {"name": "r²SCAN", "program": "our DFT code", "known_error": "In our tests on 74 crystals, 83 quadrupole couplings of various elements lay typically 10% from the measured ones, and within 25% four times in five, though small ones can be far off."}, "notes": ["The gradients are for atoms at rest. Vzz is the tensor's principal value of largest size. A coupling is the size of eQVzz/h, for the isotope's tabulated quadrupole moment Q (Stone, IAEA, INDC(NDS)-0833, 2021). A site's number counts its element's sites in the structure's order.", "The gradient at Ni is less sure than the known error says. In our repeats of gradients over 0.3 × 10²¹ V/m² that passed our other checks, our DFT code's and VASP's sizes differed by over a quarter at 17 of 48 sites of Ni and 12 of 44 of Ir, against 4% of all others."], "structure": {"cell": {"a": 4.111, "b": 4.188, "c": 17.162}, "sites": [["La", "2a", 0, 0, 0], ["La", "2b", 0.5, 0, 0.2008], ["Ni", "2a", 0, 0, 0.6376], ["Rh", "2a", 0, 0, 0.3497], ["Rh", "2b", 0.5, 0, 0.8509], ["Si", "2a", 0, 0, 0.7758], ["Si", "2b", 0.5, 0, 0.4217], ["Si", "2b", 0.5, 0, 0.5678]], "relaxed_in": "r²SCAN", "starting_structure": "a guess, made by putting other elements into another crystal's structure, and relaxing or resizing it with learned potentials"}, "values": {"sites": {"La1": {"Vzz_1e21_V_per_m2": 1.94, "asymmetry": 0.08, "Vzz_axis": "along c", "isotope": "139La", "quadrupole_coupling_size_MHz": 9.68, "highest_NQR_line_MHz": 2.07}, "La2": {"Vzz_1e21_V_per_m2": 10.4, "asymmetry": 0.33, "Vzz_axis": "along a", "isotope": "139La", "quadrupole_coupling_size_MHz": 51.9, "highest_NQR_line_MHz": 11.0}, "Ni": {"Vzz_1e21_V_per_m2": 8.21, "asymmetry": 0.26, "isotope": "61Ni", "quadrupole_coupling_size_MHz": 32.2, "highest_NQR_line_MHz": 16.3}, "Rh1": {"Vzz_1e21_V_per_m2": -1.05, "asymmetry": 0.01}, "Rh2": {"Vzz_1e21_V_per_m2": -0.82, "asymmetry": 0.14}, "Si1": {"Vzz_1e21_V_per_m2": -1.74, "asymmetry": 0.26}, "Si2": {"Vzz_1e21_V_per_m2": 1.01, "asymmetry": 0.14}, "Si3": {"Vzz_1e21_V_per_m2": 3.22, "asymmetry": 0.1}}}, "ground_state": {"method": "r²SCAN", "program": "our DFT code", "energy_above_hull_meV_per_atom": 3, "magnetic_order": "none"}, "notes_on_the_results": {"notes": ["At Ni, Rh1, Rh2, Si1, Si2 and Si3, a coarser mesh of k-points may change the gradient by up to a quarter, or by 0.04 × 10²¹ V/m² where it is small."]}, "run_times": {"this_property": ["Our DFT code, r²SCAN single point with electric field gradients, 2 runs (8 atoms): 19 s (1,200 k-points) and 48 s (2,720 k-points) on 16 vCPUs."]}}